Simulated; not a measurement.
{"formula": "Mn2CrV3(PO4)6", "space_group": "P1", "property": "band gap and magnetic moments under pressure", "method": {"name": "r²SCAN+U (U = 1.7 eV on Mn, 1 eV on Cr and 1 eV on V), from cells of slightly less and more volume with the shape and atoms relaxed, at 0 K", "program": "dft", "known_error": "In our tests of r²SCAN on nine mostly stiff crystals without moments, the gap's dE/d ln V was on average 1.0 eV from the measured one and its dE/dP 7 meV per GPa, though a soft crystal's error per GPa can be many times that, and those tests say nothing of a magnet's slopes."}, "notes": ["The remaining notes are on the crystal's structure and ground state.", "In our tests on oxides, the gap in r²SCAN with a U missed measured ones by 0.5 eV on average, and was about as often too wide as too narrow.", "r²SCAN+U can choose the wrong magnetic order, or give one to a crystal that really has none.", "With a U, an order of the d orbitals can distort a crystal far more than it really does."], "caution": "Some of these results are doubtful; see the notes after them.", "values": {"gap_slope_with_pressure_meV_per_GPa": null, "gap_slope_with_log_volume_eV": null, "least_direct_gap_slope_with_log_volume_eV": null, "log_moment_slope_with_log_volume": 0.16, "hydrostatic_bulk_modulus_GPa": 143}, "structure": {"cell": {"a": 8.487, "b": 8.498, "c": 8.516, "alpha": 60.11, "beta": 60.24, "gamma": 60.23}, "sites": [["Mn", "1a", 0, 0, 0], ["Mn", "1a", 0.4989, 0.4992, 0.5004], ["Cr", "1a", 0.641, 0.6407, 0.6413], ["V", "1a", 0.1453, 0.1445, 0.1445], ["V", "1a", 0.3571, 0.3596, 0.3595], ["V", "1a", 0.8558, 0.8549, 0.8554], ["P", "1a", 0.0379, 0.4592, 0.753], ["P", "1a", 0.2506, 0.9588, 0.5419], ["P", "1a", 0.4589, 0.7514, 0.0373], ["P", "1a", 0.5422, 0.2494, 0.9585], ["P", "1a", 0.7517, 0.0374, 0.4592], ["P", "1a", 0.9583, 0.5414, 0.251], ["O", "1a", 0.0019, 0.3798, 0.1865], ["O", "1a", 0.0621, 0.2627, 0.9184], ["O", "1a", 0.0847, 0.935, 0.737], ["O", "1a", 0.117, 0.5091, 0.308], ["O", "1a", 0.1863, 0.002, 0.38], ["O", "1a", 0.2318, 0.4509, 0.5906], ["O", "1a", 0.2623, 0.916, 0.0635], ["O", "1a", 0.304, 0.1188, 0.5118], ["O", "1a", 0.3799, 0.185, 0.0003], ["O", "1a", 0.4145, 0.765, 0.552], ["O", "1a", 0.4493, 0.5867, 0.2315], ["O", "1a", 0.4895, 0.699, 0.8774], ["O", "1a", 0.5104, 0.3007, 0.119], ["O", "1a", 0.5519, 0.4138, 0.7648], ["O", "1a", 0.5875, 0.2313, 0.4501], ["O", "1a", 0.6187, 0.8175, 0.9965], ["O", "1a", 0.6991, 0.8774, 0.4889], ["O", "1a", 0.7381, 0.0837, 0.9332], ["O", "1a", 0.7645, 0.5513, 0.4147], ["O", "1a", 0.8179, 0.9943, 0.6195], ["O", "1a", 0.8778, 0.4902, 0.6997], ["O", "1a", 0.9172, 0.0631, 0.2635], ["O", "1a", 0.9366, 0.7368, 0.085], ["O", "1a", 0.9945, 0.619, 0.8204]], "relaxed_in": "r²SCAN+U (U = 1.7 eV on Mn, 1 eV on Cr and 1 eV on V)", "starting_structure": "a calculated one from the Materials Project"}, "ground_state": {"method": "r²SCAN+U", "program": "dft", "energy_above_hull_meV_per_atom": 1, "band_gap_eV": 0.47, "magnetic_order": "antiferromagnetic"}, "notes_on_the_results": {"notes": ["With 2% less and more volume (steps of 0.02 in ln V), and the shape and atoms relaxed, in the same magnetic order, the pressure changes by +2.96 and −2.76 GPa, which is a bulk modulus of 143 GPa. Each 1% of volume changes a by 0.37%, b by 0.37% and c by 0.39%, and the angles too.", "The r²SCAN+U gap changes by −18 meV when squeezed and by +29 meV when stretched. Those make no single slope. The squeezed side alone gives a dE/d ln V of 0.89 eV and the stretched side 1.45, and neither counts as a result.", "The least direct gap changes by −18 meV when squeezed and by +28 meV when stretched. Those make no single slope. The squeezed side alone gives a dE/d ln V of 0.89 eV and the stretched side 1.42, and neither counts as a result.", "The integral of the spin density's size, which is 0.48 μB per atom, changes by −0.33% when squeezed and by +0.33% when stretched, so d ln m/d ln V is 0.16.", "The remaining notes are on the crystal's structure and ground state.", "The crystal's structure is within 0.1 Å of space group R3.", "The crystal's relaxation began in space group R3 with 36 atoms in the primitive cell, and didn't keep that symmetry."]}, "run_times": {"this_property": ["r²SCAN+U relaxation in a fixed cell, 9 runs (72 atoms, 48 k-points, spin-polarised): from 7.2 min (2 steps) to 22 min (8 steps) on 16 vCPUs (AMD EPYC), summing to 2.6 h.", "r²SCAN+U single point with band energies, 3 runs (72 atoms, 48 k-points, bands at 48 k-points, spin-polarised): 5.3 to 5.8 min each on 16 vCPUs (AMD EPYC), summing to 17 min.", "Together these used 46 vCPU-hours."]}}